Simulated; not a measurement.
{"formula": "Hf4NiC2", "space_group": "Cmcm", "property": "electric field gradients and quadrupole couplings", "method": {"name": "r²SCAN", "program": "our DFT code", "known_error": "In our tests on 74 crystals, 83 quadrupole couplings of various elements lay typically 10% from the measured ones, and within 25% four times in five, though small ones can be far off."}, "notes": ["The gradients are for atoms at rest. Vzz is the tensor's principal value of largest size. A coupling is the size of eQVzz/h, for the isotope's tabulated quadrupole moment Q (Stone, IAEA, INDC(NDS)-0833, 2021). A site's number counts its element's sites in the structure's order.", "Spin–orbit coupling is left out, which can move the gradients at and beside Hf. In our tests it moved some heavy elements' by next to nothing, and Bi's in Bi₂Se₃ by over half.", "The gradient at Ni is less sure than the known error says. In our repeats of gradients over 0.3 × 10²¹ V/m² that passed our other checks, our DFT code's and VASP's sizes differed by over a quarter at 17 of 48 sites of Ni and 12 of 44 of Ir, against 4% of all others."], "caution": "Some of these results are doubtful; see the notes after them.", "values": {"sites": {"Hf1": {"Vzz_1e21_V_per_m2": 30.2, "asymmetry": 0.09, "Vzz_axis": "at 87° to its shortest bond (to C)", "isotope": "177Hf", "quadrupole_coupling_size_MHz": 2457, "highest_NQR_line_MHz": 526}, "Hf2": {"Vzz_1e21_V_per_m2": -17.0, "asymmetry": 0.49, "Vzz_axis": "along c", "isotope": "177Hf", "quadrupole_coupling_size_MHz": 1388, "highest_NQR_line_MHz": 290}, "Hf3": {"Vzz_1e21_V_per_m2": -7.16, "asymmetry": 0.89, "Vzz_axis": "at 59° to its shortest bond (to C)", "isotope": "177Hf", "quadrupole_coupling_size_MHz": 584, "highest_NQR_line_MHz": 114}, "Ni": {"Vzz_1e21_V_per_m2": -7.29, "asymmetry": 0.33, "isotope": "61Ni", "quadrupole_coupling_size_MHz": 28.5, "highest_NQR_line_MHz": 14.5}, "C": {"Vzz_1e21_V_per_m2": 0.32, "asymmetry": 0.61}}}, "structure": {"cell": {"a": 3.3, "b": 10.964, "c": 11.675}, "sites": [["Hf", "4a", 0, 0, 0], ["Hf", "4c", 0, 0.4383, 0.25], ["Hf", "8f", 0, 0.2681, 0.6112], ["Ni", "4c", 0, 0.1122, 0.25], ["C", "8f", 0, 0.3643, 0.0595]], "relaxed_in": "r²SCAN", "starting_structure": "a calculated one from the Alexandria database"}, "ground_state": {"method": "r²SCAN", "program": "our DFT code", "energy_above_hull_meV_per_atom": 33, "magnetic_order": "none"}, "notes_on_the_results": {"notes": ["At Ni and C, a coarser mesh of k-points may change the gradient by up to a quarter, or by 0.04 × 10²¹ V/m² where it is small.", "Where the asymmetry is near 1, Vzz's sign and axis say little."]}, "run_times": {"this_property": ["Our DFT code, r²SCAN single point with electric field gradients, 2 runs (14 atoms): 23 s (450 k-points) and 41 s (882 k-points) on 16 vCPUs (Intel Xeon)."]}}